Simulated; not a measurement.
{"formula": "Zn3GaAlSe6", "space_group": "R3", "property": "point defect", "of": {"defect": "Si on Ga's site"}, "method": {"name": "r²SCAN supercell at one k-point, searched from several starting structures in PBEsol, corrected for its size, and set against HSE06's band edges", "program": "VASP 6.6.1, with our DFT code for the band edges and the permittivity, and pydefect 0.10.1 for the correction"}, "notes": ["Charges from +1 to −1 were calculated, in a supercell of 55 atoms whose images lie 10.2 Å apart. There, at one mean-value k-point, away from Γ, VASP relaxed eleven defect structures with PBEsol, and then, with r²SCAN, the best at each charge that the defect held. A relaxation stops, often at its first step in the second functional, once it is predicted to gain under 4 meV more in the first or 8 meV in the second, and that gain is counted. One that runs out of steps may have up to 50 meV left. The size correction (after Kumagai and Oba) uses a static permittivity of 9.0 to 9.7 by axis.", "The remaining notes are on the crystal's structure and ground state.", "The gap in r²SCAN is typically 20 to 30% too narrow, by our tests."], "caution": "Some of these results are doubtful; see the notes after them.", "values": {"host_band_gap_eV": 2.58, "stable_charges": null, "transition_levels": [{"charges": "+1/0", "above_valence_band_eV": null, "below_conduction_band_eV": null}, {"charges": "0/-1", "above_valence_band_eV": null, "below_conduction_band_eV": null}], "formation_energy_with_fermi_level_at_valence_band_top_eV": {"+1": -0.62, "0": null, "-1": 3.73}, "formation_energy_with_fermi_level_in_mid_gap_eV": null, "growth_for_these_energies": {"favours_the_defect": "most", "chemical_potentials_from_elements_at_0_K_eV": {"Si": 0.0, "Ga": -0.69}, "in_equilibrium_with": ["the phases into which the crystal would decompose, in its place", "elemental Si", "solid ZnSe from the Materials Project", "solid ZnGa₂Se₄ from the Materials Project", "solid SiSe₂ from the Materials Project"]}, "unpaired_electrons": {"+1": 0, "0": 1, "-1": 0}}, "structure": {"cell": {"a": 6.867, "c": 19.354}, "sites": [["Zn", "9b", 0.0057, 0.3154, 0], ["Ga", "3a", 0, 0, 0.1647], ["Al", "3a", 0, 0, 0.5006], ["Se", "3a", 0, 0, 0.2907], ["Se", "3a", 0, 0, 0.6261], ["Se", "3a", 0, 0, 0.9478], ["Se", "9b", 0.0005, 0.3363, 0.127]], "relaxed_in": "r²SCAN", "starting_structure": "a calculated one, made by putting other elements into a structure from the Materials Project or the Crystallography Open Database and relaxing it with the learned potential PET-OMat"}, "ground_state": {"method": "r²SCAN", "program": "our DFT code", "energy_above_hull_meV_per_atom": 22, "magnetic_order": "none"}, "notes_on_the_results": {"notes": ["Aligned by the mean electrostatic potential, HSE06's valence-band top lies 0.32 eV below r²SCAN's, and its conduction-band bottom 0.18 eV above r²SCAN's, whose gap is 2.09 eV with the supercell's settings. Unless it is said below, a deep level stays put while those edges move, so its depth changes by that edge's shift.", "The charges' crossing (+1/−1) lies 2.18 eV above the valence-band top.", "At a charge of +1, it has 4 Se at 2.31 Å, where Ga had 4 Se at 2.42 Å. At a charge of −1, it has 4 Se at 2.59 to 2.74 Å, where Ga had 4 Se at 2.42 Å, and lies 0.3 Å off the site. At a charge of 0 the defect has the localised electron. 27% of its orbital is on one Si, with 52% in all on three Se nearby. The Si's 4 bonds to Se, of 2.31 Å, lengthen by between 0.11 and 0.20 Å.", "These energies put the crystal 22 meV per atom above its competing phases of other formulas, which is within the functional's error, so it is taken as level with them, which narrows the chemical potentials' range or fixes them.", "The following capture's numbers are only for information, and aren't settled, since the energy of one of its two charges isn't. At a charge of 0 the defect can capture a hole from the valence-band top, which frees 2.00 eV. The atoms then move, by 5.0 amu^½ Å in mass-weighted distance, and give 0.82 eV to phonons, so the emission peaks at 1.18 eV. Of that relaxation, 0.09 eV is the correction for the cell's size, mostly for the ions' polarisation beyond it. The motion and its forces are only those within the cell. By the forces that set off that motion, the phonons' mean energy is 23 meV, and so the Huang–Rhys factor is 35. That makes the band 0.33 eV wide at half its height in the cold, and 0.50 eV at 300 K. The two states' parabolas cross 0.43 eV up, which is the classical barrier to capture without light. Any error in HSE06's gap passes into these energies.", "At a charge of 0 the electron is loosely trapped. In our tests such ones came out up to 1.1 eV deeper than in HSE06, so that charge's energy and levels aren't settled. That charge may be the lowest in mid-gap, so the energy there isn't settled.", "These numbers aren't settled, and are only for information. The charges that came out stable are +1, 0 and −1. With the Fermi level at the valence-band top, the formation energy came out at 1.38 eV at a charge of 0. A localised carrier's energy is from an orbital of the distorted cell without it, and moves with its band edge from r²SCAN to HSE06. Counted from the valence-band top, the runs put the level (+1/0) at 2.00 eV and the level (0/−1) at 2.35 eV. In mid-gap the formation energy came out at 0.67 eV.", "With the Fermi level less than 0.62 eV above the valence-band top its energy is below zero, so it would form until it had pushed the Fermi level back.", "Only the nearest neighbours are listed, so longer bonds may be left out. HSE06 often makes so wide a gap too narrow, by a few tenths of an eV or, in the widest, by over 2 eV, so levels may lie further from one edge or both than is given, and one just inside the true gap may be missed. The edges' error also passes into the formation energies of charged states, and of those with a shallow or localised carrier."], "on_the_method": {"known_error": "Twenty donors' levels were 0.15 eV from measured ones on average, but the seven deeper than 0.1 eV were 0.4 off and the worst 1.4; formation energies were 0.5 eV off for Schottky and Frenkel pairs, nearly all in halides, and a like calculation of neutral oxygen vacancies was 0.8 eV off."}}, "run_times": {"this_property": ["Our DFT code, r²SCAN single point (11 atoms, 50 k-points): 6 s on 4 vCPUs (AMD EPYC).", "Our DFT code, HSE06 single point with band energies (11 atoms, 50 k-points, bands at 2 k-points): 2.1 min on 16 vCPUs (Intel Xeon).", "Our DFT code, r²SCAN single point with band energies (11 atoms, 81 k-points, bands at 4 k-points): 8 s on 4 vCPUs (AMD EPYC).", "Our DFT code, r²SCAN DFPT Γ-point phonons, permittivity and Born charges with their ground state (11 atoms, 4×4×4 k-mesh, further k-points of its own for the field's response): 84 s on 16 vCPUs (AMD EPYC).", "pydefect, finite-size charge corrections, 16 runs: 2 to 3 s each on 4 vCPUs, summing to 33 s.", "Its runs, timed or not, include those on the perfect crystal, and any on an element, but not those behind its hull of competing phases."]}}